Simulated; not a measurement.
{"formula": "FePd12Sn3", "space_group": "P4/mmm", "property": "orbital make-up of the electronic states", "method": {"name": "r²SCAN, with Löwdin's projections of the states", "program": "our DFT code", "known_error": "In our tests on 61 crystals, our DFT code and VASP agreed within 0.05 eV on a centre and 1 point on a share nine times in ten, but another choice of orbitals often changes a share by 10 to 60% of itself, and typically moves a centre by 0.1 eV, or by 0.3 for an early metal's d and 0.7 for a metal's p."}, "notes": ["Our DFT code projects the states on free atoms' orbitals, made orthogonal by Löwdin's method, and our own script averages over energy, so counts and shares are approximate.", "A shell's centre is the mean energy of the middle 80% of its filled states, over all its element's atoms, and its marks are the means around their 10% and 90% points. Its count includes its share of the bonds, so a formally empty shell has one too.", "Energies are from the Fermi level, and states are counted down to −12 eV, or −17 for Sn 5s and Sn 5p. A shell may have gaps between its marks, so its centre is a mean and needn't be a level. Weight in a distant band can pull a mark far out, and the centre too.", "Densities of states are of both spins, and are converged to about 5%, except beside narrow peaks and in dips. Those at the Fermi level are averaged over about 0.1 eV, so beside a steep edge they take in its tail.", "The rest of the states lies in shells that aren't named, such as most elements' outer s, or in no orbital, as between the atoms. Most metals' empty p shells aren't projected on, so their neighbours' counts and shares take in part of that weight.", "These states are calculated without spin–orbit coupling, which would split Sn 5p.", "The remaining notes are on the crystal's structure and ground state.", "r²SCAN puts the magnetic metals Cr, Fe and Co too low in energy beside many of their compounds, so one that has been made can seem unstable, most of all where that element is among its competing phases.", "r²SCAN can give a metal moments that are too large, or that the real one lacks, and can choose the wrong order."], "caution": "The crystal's structure or ground state is in some doubt; see the notes after the results.", "values": {"filled_shells": {"Fe 3d": {"electrons_per_atom": 6.3, "centre_eV": -4.16, "lower_mark_eV": -5.5, "upper_mark_eV": -1.4}, "Pd 4d": {"electrons_per_atom": 9.4, "centre_eV": -2.78, "lower_mark_eV": -4.7, "upper_mark_eV": -1.0}, "Sn 5s": {"electrons_per_atom": 1.4, "centre_eV": -7.62, "lower_mark_eV": -9.5, "upper_mark_eV": -0.9}, "Sn 5p": {"electrons_per_atom": 2.4, "centre_eV": -4.28, "lower_mark_eV": -5.9, "upper_mark_eV": -1.4}}, "states_at_the_fermi_level_per_eV_per_atom": 0.42, "mean_states_per_eV_per_atom_in_ranges_from_the_fermi_level": {"−1.5 to 0 eV": 1.11, "−0.3 to 0 eV": 0.58, "0 to 0.3 eV": 0.26, "0 to 1.5 eV": 0.45}, "shares_at_the_fermi_level_percent": {"Pd 4d": 65, "Sn 5p": 10, "Fe 3d": 6, "Sn 5s": 4, "the rest": 16}, "states_at_the_fermi_level_per_eV_per_atom_of_its_element": {"Fe 3d": 0.37, "Pd 4d": 0.37, "Sn 5s": 0.086, "Sn 5p": 0.22}}, "structure": {"cell": {"a": 3.976, "c": 15.81}, "sites": [["Fe", "1a", 0, 0, 0], ["Pd", "1c", 0.5, 0.5, 0], ["Pd", "1d", 0.5, 0.5, 0.5], ["Pd", "2h", 0.5, 0.5, 0.2457], ["Pd", "4i", 0, 0.5, 0.1173], ["Pd", "4i", 0, 0.5, 0.3725], ["Sn", "1b", 0, 0, 0.5], ["Sn", "2g", 0, 0, 0.2443]], "relaxed_in": "r²SCAN", "starting_structure": "a calculated one from the Alexandria database"}, "ground_state": {"method": "r²SCAN", "program": "our DFT code", "energy_above_hull_meV_per_atom": 14, "magnetic_order": "ferromagnetic", "kind_of_order_is_decided_in_this_method": false}, "notes_on_the_results": {"notes": ["Within 1.5 eV of the Fermi level the density of states, per eV and atom and averaged over about 0.1 eV, is highest (1.86) at −1.40 eV. Within 1.5 eV of the Fermi level it is lowest (0.19) at +0.25 eV.", "The remaining notes are on the crystal's structure and ground state.", "The magnetic order is undecided, since the lowest states are too close to rank with confidence."]}, "run_times": {"this_property": ["Our DFT code, r²SCAN single point with density of states (16 atoms, 243 k-points, 1,445-point k-mesh for the density of states, spin-polarised): 2.1 min on 16 vCPUs (Intel Xeon)."]}}